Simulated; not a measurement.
{"step": "CH3CH2CH2C* → CH2CH2CH2C* + H*", "face": "Ru(0001)", "about": "Part of a network of reactions for the thermal atomic layer deposition of Ru on itself. The slab was cut from the crystal at rev-vdW-DF2's lattice (a = 2.711, c = 4.276 Å), and is 6.4 Å thick, with its lowest 50% of atoms held. In rev-vdW-DF2's tests of this slab with Cl, CO and an adatom, a finer k-mesh than the energies' moved an energy of adsorption by up to 0.01 eV (0.5%), a wider cell (where the site was the same) by 0.01 eV (0.6%), and more held layers by 0.07 eV (3.3%), where the percentages are of those energies' mean size.", "method": "Plane-wave PAW DFT in our DFT code. rev-vdW-DF2 made the structures and vibrations, from starts that learned potentials proposed, and r²SCAN+rVV10, optB88-vdW and RPBE are single points on those structures. optB88-vdW is close kin to rev-vdW-DF2, so their agreement shows little, and RPBE has no dispersion, so it binds large fragments too weakly. A star marks what is adsorbed. Each fragment is alone in its cell on a clean face, where a film that grows is crowded and rough. Energies are electronic, with no zero-point energy unless they say so. The slab is Ru64, with its lowest 32 atoms held, in a cell of 1.02 nm² by 25 Å, with a dipole correction. Its k-mesh is 2×2 shifted for structures and 3×3 shifted for energies, which are extrapolated from a Gaussian smearing of 0.2 eV. Each energy had a search for lower electronic states. rev-vdW-DF2's also tested for a magnet, and the other methods have spin only where it found one. Wavenumbers are with the slab held still, so by the reduced mass the stretch of a bond to one of its atoms is too low, by up to about half where that atom is much the lighter. Reactants and products are each at their lowest found, and apart, from runs that aren't among those timed here. Atoms count as bonded within 1.22 times the sum of their covalent radii plus 0.1 Å, and hollows of different stacking aren't told apart.", "search": "The learned potential PET-MAD began 18 scans and 40 guesses with the bonds half made, and refined the lowest, which it also tried at 24 other places. Another learned potential climbed from 32 copies of the lowest tops. DFT tried 4 of the lowest paths, and a lower one may exist. Moves between sites and conformers are taken to be faster than the step. One calculator jumped between all these structures, which is the likely cause of any warning on its trajectory's energy.", "known_errors": ["Against 15 barriers of small molecules on Ru, Rh, Ir and NiAl, derived from measurements (three are those of functionals that match molecular beams, one of them RPBE), the mean absolute error was 0.41 eV (46% of the mean size) in rev-vdW-DF2, 0.50 (55%) in r²SCAN+rVV10, 0.35 (39%) in optB88-vdW and 0.16 (18%) in RPBE. On average rev-vdW-DF2 put the 7 from the gas 0.56 eV (77%) too low, the 5 splittings on the surface 0.29 eV (31%) too low and the 3 recombinations 0.28 eV (22%) too high. In rev-vdW-DF2, 29 differences between them of over 0.2 eV (0.87 on average) were 58% off, and 86% had the right sign. So rev-vdW-DF2 missed our pass mark (0.2 eV and 25%, with differences under 50% off and 85% right in sign). RPBE met it. Trends between faces are barely tested. No measured case had a halogen, a precursor or a large ligand, or was on Mo or a silicide.", "A random 162 steps were searched again on PET-MAD alone, about three times as hard and from another seed. In rev-vdW-DF2 its top was over 0.1 eV lower (about 14% of a typical barrier) in 24, and that much higher in 11. Only 10 of the lower ones were converged saddles that lead to the products, and those were at most 0.5 eV lower.", "As a test of the program alone, VASP made r²SCAN+rVV10 single points on the same structures for 1099 steps of smaller fragments without spin. Its barriers differed from our DFT code's by a mean 0.004 eV (0.6% of their mean size), and by at most 0.03."], "outcome": "The top is a saddle that was converged on DFT's forces, with a negative curvature along its mode. DFT relaxations from its two sides gave the structures before and after it. Those could stop at 0.05 eV/Å, so either may be a shelf and no true minimum.", "top_above_the_reactants_eV": {"rev-vdW-DF2": 0.65, "r²SCAN+rVV10": 0.62, "optB88-vdW": 0.77, "RPBE": 0.9, "range": "0.28 eV, 38% of their mean size (0.15 eV without RPBE)"}, "reaction_energy_eV": {"rev-vdW-DF2": -0.31, "r²SCAN+rVV10": -0.43, "optB88-vdW": -0.14, "RPBE": 0.1, "range": "0.53 eV, 216% of their mean size (0.29 eV without RPBE)", "signs": "differ, but only by RPBE's"}, "rates": {"about": "By transition-state theory, at kT/h over the highest in free energy of the top and the two sides, with no tunnelling, diffusion or count of equivalent paths. Where two fragments meet, a constant is per site, and is to be multiplied by both coverages. The adsorbate's atoms vibrate harmonically on a rigid slab, with imaginary modes and those under 50 cm⁻¹ raised to that, which understates the entropy of what is loosely bound.", "°C": [200, 300, 400], "forward": {"rev-vdW-DF2_zero_point_change_to_the_top_eV": -0.13, "rev-vdW-DF2_prefactor_over_the_top_at_300_°C_per_s": "6.9e+11", "log10_rate_constant_per_s": {"rev-vdW-DF2": [6.3, 7.3, 8.0], "r²SCAN+rVV10": [6.6, 7.5, 8.2], "optB88-vdW": [5.0, 6.2, 7.0], "RPBE": [3.6, 5.0, 6.1], "range": [3.0, 2.5, 2.1], "range_without_RPBE": [1.6, 1.3, 1.2]}}, "backward": {"rev-vdW-DF2_zero_point_change_to_the_top_eV": 0.02, "rev-vdW-DF2_prefactor_over_the_top_at_300_°C_per_s": "1.7e+13", "log10_rate_constant_per_s": {"rev-vdW-DF2": [2.8, 4.6, 6.0], "r²SCAN+rVV10": [1.8, 3.8, 5.3], "optB88-vdW": [3.3, 5.1, 6.3], "RPBE": [4.4, 6.0, 7.1], "range": [2.6, 2.2, 1.8], "range_without_RPBE": [1.5, 1.3, 1.0]}}}, "in_rev-vdW-DF2": {"apart": {"CH3CH2CH2C*": "C to 3 Ru", "CH2CH2CH2C*": "C to 3 Ru; C to 2 Ru; H to 1 Ru", "H*": "H to 3 Ru"}, "along_the_path": {"before": {"eV_against_the_top_on_the_structures_mesh": -0.64, "parting_C8–H11_Å": 1.11, "bonded": "C to 3 Ru"}, "top": {"eV_against_the_top_on_the_structures_mesh": 0.0, "parting_C8–H11_Å": 1.56, "bonded": "C to 3 Ru; C to 1 Ru; H to 1 Ru"}, "after": {"eV_against_the_top_on_the_structures_mesh": -0.71, "parting_C8–H11_Å": 2.86, "bonded": "C to 3 Ru (×2); H to 1 Ru; H to 3 Ru"}}, "at_the_top": {"bonds_to_the_slab_Å": {"C1–Ru(s)": [1.99, 2.0, 2.06], "C8–Ru(s)": [2.35], "H11–Ru(s)": [1.72]}, "own_bonds_Å": {"C1–C2": 1.51, "C2–C5": 1.53, "C5–C8": 1.52}, "bader_charge_e": -0.52, "bader_charges_e": {"C1": -0.51, "C2": 0.05, "C5": 0.06, "C8": -0.15}, "work_function_eV": {"clean": 5.3, "with_it": 4.58}, "d_band_centre_of_the_bonded_atoms_when_clean_eV": -1.46, "largest_move_of_a_slab_atom_Å": 0.21, "wavenumbers_cm-1": "911i 87 134 144 259 318 349 422 443 575 632 720 850 887 897 990 1034 1059 1087 1167 1196 1254 1301 1388 1407 1419 1584 2901 2913 2938 2955 2964 2990", "structure_Å": "C1 0.00 0.00 1.27; C2 0.02 -0.02 2.78; H3 0.51 -0.93 3.15; H4 -1.03 -0.05 3.14; C5 0.69 1.26 3.26; H6 1.78 1.19 3.10; H7 0.53 1.42 4.34; C8 0.13 2.42 2.46; H9 -0.97 2.48 2.52; H10 0.53 3.40 2.76; H11 1.12 2.53 1.27; Ru(s) -1.43 -0.69 0.07; Ru(s) 0.00 1.76 0.20; Ru(s) 1.44 -0.69 0.06"}}, "run_times": ["a search for a fragment's poses with the learned potential PET-MAD (75 atoms): 192 s on 16 vCPUs (AMD EPYC).", "a search for a step's saddles with the learned potential PET-MAD (75 atoms): 1,922 s on 16 vCPUs (Intel Xeon).", "rev-vdW-DF2 search for a saddle and its ends in our DFT code, with the learned potential PET-MAD choosing the steps, 2 runs (75 atoms): 607 to 996 s each on 16 vCPUs (Intel Xeon).", "rev-vdW-DF2 relaxation of a slab in our DFT code (64 atoms): 29 s on 16 vCPUs (AMD EPYC).", "rev-vdW-DF2 single point on a slab in our DFT code, with a search for lower electronic states, 3 runs (64 to 75 atoms): 18 to 327 s each on 16 vCPUs (AMD EPYC).", "r²SCAN+rVV10 single point on a slab in our DFT code, with a search for lower electronic states, 2 runs (64 to 75 atoms): 115 to 796 s each on 16 vCPUs (AMD EPYC, Intel Xeon).", "optB88-vdW single point on a slab in our DFT code, with a search for lower electronic states, 2 runs (64 to 75 atoms): 35 to 93 s each on 16 vCPUs (AMD EPYC, Intel Xeon).", "RPBE single point on a slab in our DFT code, with a search for lower electronic states, 2 runs (64 to 75 atoms): 31 to 174 s each on 16 vCPUs (AMD EPYC, Intel Xeon).", "searches for saddles and their ends with a learned potential, and not DFT (75 atoms): 8 s on one shared H100.", "rev-vdW-DF2 force constants of an adsorbate by finite differences in our DFT code, 2 runs (75 atoms): 527 to 1,652 s each on 16 vCPUs (AMD EPYC, Intel Xeon)."]}